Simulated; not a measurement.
{"step": "HfH* → Hf* + H*", "face": "HfN(100)", "about": "Part of a network of reactions for the thermal atomic layer deposition of HfN on itself. The slab was cut from the crystal at rev-vdW-DF2's lattice (a = 4.529 Å), and is 6.9 Å thick, with its lowest 50% of atoms held and Hf and N outermost. In rev-vdW-DF2 it had the lowest surface energy of 6 endings with the film's own formula, of 6 low-index faces that aren't polar, each in its smallest cell. In rev-vdW-DF2's tests of this slab with Cl, CO and an adatom, a finer k-mesh than the energies' moved an energy of adsorption by up to 0.02 eV (1.1%), a wider cell (where the site was the same) by 0.01 eV (0.6%), and more held layers by 0.07 eV (3.0%), where the percentages are of those energies' mean size. Its low work function can bring the program's warning of density in the vacuum, but 7.5 Å more vacuum moved the energies of NH₃, NH₂ and Br by at most 0.001 eV (0.1% of their binding). Vibrations are taken on a rigid slab, so by the reduced mass the stretch of a bond to one of its N, other than H's, can be a quarter or more too low.", "method": "Plane-wave PAW DFT in our DFT code. rev-vdW-DF2 made the structures and vibrations, from starts that learned potentials proposed, and r²SCAN+rVV10, optB88-vdW and RPBE are single points on those structures. optB88-vdW is close kin to rev-vdW-DF2, so their agreement shows little, and RPBE has no dispersion, so it binds large fragments too weakly. A star marks what is adsorbed. Each fragment is alone in its cell on a clean face, where a film that grows is crowded and rough. Energies are electronic, with no zero-point energy unless they say so. The slab is Hf40N40, with its lowest 40 atoms held, in a cell of 1.03 nm² by 22.5 Å, with a dipole correction. Its k-mesh is 2×2 shifted for structures and 3×3 for energies, which are extrapolated from a Gaussian smearing of 0.2 eV. Each energy had a search for lower electronic states. rev-vdW-DF2's also tested for a magnet, and the other methods have spin only where it found one. Wavenumbers are with the slab held still, so by the reduced mass the stretch of a bond to one of its atoms is too low, by up to about half where that atom is much the lighter. Reactants and products are each at their lowest found, and apart, from runs that aren't among those timed here. Atoms count as bonded within 1.22 times the sum of their covalent radii plus 0.1 Å, and hollows of different stacking aren't told apart.", "search": "The learned potential PET-MAD began 18 scans and 40 guesses with the bonds half made, and refined the lowest, which it also tried at 24 other places. Another learned potential climbed from 32 copies of the lowest tops. DFT tried 1 of the lowest paths, and a lower one may exist. Moves between sites and conformers are taken to be faster than the step. One calculator jumped between all these structures, which is the likely cause of any warning on its trajectory's energy.", "known_errors": ["Against 15 barriers of small molecules on Ru, Rh, Ir and NiAl, derived from measurements (three are those of functionals that match molecular beams, one of them RPBE), the mean absolute error was 0.41 eV (46% of the mean size) in rev-vdW-DF2, 0.50 (55%) in r²SCAN+rVV10, 0.35 (39%) in optB88-vdW and 0.16 (18%) in RPBE. On average rev-vdW-DF2 put the 7 from the gas 0.56 eV (77%) too low, the 5 splittings on the surface 0.29 eV (31%) too low and the 3 recombinations 0.28 eV (22%) too high. In rev-vdW-DF2, 29 differences between them of over 0.2 eV (0.87 on average) were 58% off, and 86% had the right sign. So rev-vdW-DF2 missed our pass mark (0.2 eV and 25%, with differences under 50% off and 85% right in sign). RPBE met it. Trends between faces are barely tested. No measured case had a halogen, a precursor or a large ligand, or was on Mo or a silicide.", "In all 26 whole reactions that were checked against tabulated enthalpies (of metal halides, carbonyls and RuO₄), all four methods put the way from the gaseous precursor to the film too far uphill, by a mean 1.6 to 1.9 eV a molecule (47% to 57% of the mean size). Their spread doesn't show this error, and how it's shared among the steps is unknown.", "A random 162 steps were searched again on PET-MAD alone, about three times as hard and from another seed. In rev-vdW-DF2 its top was over 0.1 eV lower (about 14% of a typical barrier) in 24, and that much higher in 11. Only 10 of the lower ones were converged saddles that lead to the products, and those were at most 0.5 eV lower.", "As a test of the program alone, VASP made r²SCAN+rVV10 single points on the same structures for 1099 steps of smaller fragments without spin. Its barriers differed from our DFT code's by a mean 0.004 eV (0.6% of their mean size), and by at most 0.03."], "outcome": "The top is a saddle that was converged on DFT's forces, with a negative curvature along its mode. DFT relaxations from its two sides gave the structures before and after it. Those could stop at 0.05 eV/Å, so either may be a shelf and no true minimum.", "top_above_the_reactants_eV": {"rev-vdW-DF2": 0.94, "r²SCAN+rVV10": 0.95, "optB88-vdW": 0.92, "RPBE": 0.94, "range": "0.03 eV, 3% of their mean size (0.03 eV without RPBE)"}, "reaction_energy_eV": {"rev-vdW-DF2": 0.68, "r²SCAN+rVV10": 0.6, "optB88-vdW": 0.62, "RPBE": 0.59, "range": "0.09 eV, 14% of their mean size (0.08 eV without RPBE)", "signs": "agree"}, "rates": {"about": "By transition-state theory, at kT/h over the highest in free energy of the top and the two sides, with no tunnelling, diffusion or count of equivalent paths. Where two fragments meet, a constant is per site, and is to be multiplied by both coverages. The adsorbate's atoms vibrate harmonically on a rigid slab, with imaginary modes and those under 50 cm⁻¹ raised to that, which understates the entropy of what is loosely bound.", "°C": [200, 300, 400], "forward": {"rev-vdW-DF2_zero_point_change_to_the_top_eV": -0.06, "rev-vdW-DF2_prefactor_over_the_top_at_300_°C_per_s": "1.0e+13", "log10_rate_constant_per_s": {"rev-vdW-DF2": [3.6, 5.3, 6.5], "r²SCAN+rVV10": [3.5, 5.2, 6.4], "optB88-vdW": [3.8, 5.5, 6.6], "RPBE": [3.6, 5.3, 6.5], "range": [0.3, 0.3, 0.2], "range_without_RPBE": [0.3, 0.3, 0.2]}}, "backward": {"rev-vdW-DF2_zero_point_change_to_the_top_eV": -0.03, "rev-vdW-DF2_prefactor_over_the_top_at_300_°C_per_s": "5.8e+12", "log10_rate_constant_per_s": {"rev-vdW-DF2": [10.2, 10.7, 11.0], "r²SCAN+rVV10": [9.3, 9.9, 10.4], "optB88-vdW": [9.9, 10.4, 10.8], "RPBE": [9.3, 10.0, 10.4], "range": [0.9, 0.8, 0.6], "range_without_RPBE": [0.9, 0.8, 0.6]}}}, "in_rev-vdW-DF2": {"apart": {"HfH*": "Hf to 4 Hf and 1 N; H to 1 Hf", "Hf*": "Hf to 4 Hf and 1 N", "H*": "H to 1 Hf"}, "along_the_path": {"before": {"eV_against_the_top_on_the_structures_mesh": -0.94, "parting_Hf1–H2_Å": 1.98, "bonded": "Hf to 4 Hf and 1 N; H to 1 Hf"}, "top": {"eV_against_the_top_on_the_structures_mesh": 0.0, "parting_Hf1–H2_Å": 3.39, "bonded": "Hf to 4 Hf and 1 N; H to 1 Hf"}, "after": {"eV_against_the_top_on_the_structures_mesh": -0.03, "parting_Hf1–H2_Å": 3.73, "bonded": "Hf to 4 Hf and 1 N; H to 2 Hf"}}, "at_the_top": {"bonds_to_the_slab_Å": {"Hf1–N(s)": [2.07], "Hf1–Hf(s)": [3.06, 3.07, 3.07, 3.09], "H2–Hf(s)": [2.03]}, "bader_charge_e": -0.28, "bader_charges_e": {"Hf1": 0.29, "H2": -0.57}, "work_function_eV": {"clean": 2.87, "with_it": 2.97}, "d_band_centre_of_the_bonded_atoms_when_clean_eV": 1.44, "moment_of_the_cell_μB": 1.19, "largest_move_of_a_slab_atom_Å": 0.23, "wavenumbers_cm-1": "338i 67 69 148 754 1135", "structure_Å": "Hf1 0.00 0.00 2.00; H2 0.58 3.32 1.67; Hf(s) 2.10 -0.98 -0.04; Hf(s) -0.99 -2.05 -0.03; Hf(s) 1.03 2.15 0.07; Hf(s) -2.02 1.06 -0.05; N(s) 0.04 0.03 -0.06"}}, "run_times": ["a search for a fragment's poses with the learned potential PET-MAD (82 atoms): 113 s on 16 vCPUs (Intel Xeon).", "a search for a step's saddles with the learned potential PET-MAD (82 atoms): 649 s on 16 vCPUs (Intel Xeon).", "rev-vdW-DF2 search for a saddle and its ends in our DFT code, with the learned potential PET-MAD choosing the steps (82 atoms): 1,820 s on 16 vCPUs (Intel Xeon).", "rev-vdW-DF2 relaxation of a slab in our DFT code (80 atoms): 41 s on 16 vCPUs (AMD EPYC).", "rev-vdW-DF2 single point on a slab in our DFT code, with a search for lower electronic states, 3 runs (80 to 82 atoms): 29 to 626 s each on 16 vCPUs (AMD EPYC).", "r²SCAN+rVV10 single point on a slab in our DFT code, with a search for lower electronic states, 2 runs (80 to 82 atoms): 399 to 2,007 s each on 16 vCPUs (Intel Xeon).", "optB88-vdW single point on a slab in our DFT code, with a search for lower electronic states, 2 runs (80 to 82 atoms): 164 to 595 s each on 16 vCPUs (AMD EPYC, Intel Xeon).", "RPBE single point on a slab in our DFT code, with a search for lower electronic states, 2 runs (80 to 82 atoms): 51 to 494 s each on 16 vCPUs (AMD EPYC).", "searches for saddles and their ends with a learned potential, and not DFT (82 atoms): 15 s on one shared H100.", "rev-vdW-DF2 force constants of an adsorbate by finite differences in our DFT code (82 atoms): 413 s on 16 vCPUs (AMD EPYC)."]}